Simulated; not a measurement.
{"step": "NH* + O* → OH* + N*", "face": "δ-Ni₂Si(100)", "about": "Part of a network of reactions for the thermal atomic layer deposition of Ni2Si on itself. The slab was cut from the crystal at rev-vdW-DF2's lattice (a = 5.016, b = 3.715, c = 7.040 Å), and is 6.9 Å thick, with its lowest 44% of atoms held and Ni outermost. In rev-vdW-DF2 it had the lowest surface energy, by only 1 to 3%, of 57 endings of 9 low-index faces that aren't polar, each in its smallest cell, at chemical potentials midway between those of the film's equilibria with its two neighbouring solids. In rev-vdW-DF2's tests of this slab with Cl, CO and an adatom, a finer k-mesh than the energies' moved an energy of adsorption by up to 0.007 eV (0.5%), a wider cell (where the site was the same) by 0.009 eV (0.7%), and more held layers by 0.07 eV (5.0%), where the percentages are of those energies' mean size. The film is taken to be this form of the crystal, though it may grow in another, or be amorphous.", "method": "Plane-wave PAW DFT in our DFT code. rev-vdW-DF2 made the structures and vibrations, from starts that learned potentials proposed, and r²SCAN+rVV10, optB88-vdW and RPBE are single points on those structures. optB88-vdW is close kin to rev-vdW-DF2, so their agreement shows little, and RPBE has no dispersion, so it binds large fragments too weakly. A star marks what is adsorbed. Each fragment is alone in its cell on a clean face, where a film that grows is crowded and rough. Energies are electronic, with no zero-point energy unless they say so. The slab is Ni48Si24, with its lowest 32 atoms held, in a cell of 1.05 nm² by 22.5 Å, with a dipole correction. Its k-mesh is 2×2 shifted for structures and 3×3 for energies, which are extrapolated from a Gaussian smearing of 0.2 eV. Each energy had a search for lower electronic states. rev-vdW-DF2's also tested for a magnet, and the other methods have spin only where it found one. Wavenumbers are with the slab held still, so by the reduced mass the stretch of a bond to one of its atoms is too low, by up to about half where that atom is much the lighter. Reactants and products are each at their lowest found, and apart, from runs that aren't among those timed here. Atoms count as bonded within 1.22 times the sum of their covalent radii plus 0.1 Å, and hollows of different stacking aren't told apart.", "search": "The learned potential PET-MAD began 18 scans and 40 guesses with the bonds half made, and refined the lowest, which it also tried at 24 other places. Another learned potential climbed from 32 copies of the lowest tops. DFT tried 2 of the lowest paths, and a lower one may exist. Moves between sites and conformers are taken to be faster than the step. One calculator jumped between all these structures, which is the likely cause of any warning on its trajectory's energy.", "known_errors": ["Against 15 barriers of small molecules on Ru, Rh, Ir and NiAl, derived from measurements (three are those of functionals that match molecular beams, one of them RPBE), the mean absolute error was 0.41 eV (46% of the mean size) in rev-vdW-DF2, 0.50 (55%) in r²SCAN+rVV10, 0.35 (39%) in optB88-vdW and 0.16 (18%) in RPBE. On average rev-vdW-DF2 put the 7 from the gas 0.56 eV (77%) too low, the 5 splittings on the surface 0.29 eV (31%) too low and the 3 recombinations 0.28 eV (22%) too high. In rev-vdW-DF2, 29 differences between them of over 0.2 eV (0.87 on average) were 58% off, and 86% had the right sign. So rev-vdW-DF2 missed our pass mark (0.2 eV and 25%, with differences under 50% off and 85% right in sign). RPBE met it. Trends between faces are barely tested. No measured case had a halogen, a precursor or a large ligand, or was on Mo or a silicide.", "A random 162 steps were searched again on PET-MAD alone, about three times as hard and from another seed. In rev-vdW-DF2 its top was over 0.1 eV lower (about 14% of a typical barrier) in 24, and that much higher in 11. Only 10 of the lower ones were converged saddles that lead to the products, and those were at most 0.5 eV lower.", "As a test of the program alone, VASP made r²SCAN+rVV10 single points on the same structures for 1099 steps of smaller fragments without spin. Its barriers differed from our DFT code's by a mean 0.004 eV (0.6% of their mean size), and by at most 0.03."], "outcome": "The top is a saddle that was converged on DFT's forces, with a negative curvature along its mode. DFT relaxations from its two sides gave the structures before and after it. Those could stop at 0.05 eV/Å, so either may be a shelf and no true minimum.", "top_above_the_reactants_eV": {"rev-vdW-DF2": 0.71, "r²SCAN+rVV10": 0.74, "optB88-vdW": 0.78, "RPBE": 0.85, "range": "0.14 eV, 18% of their mean size (0.07 eV without RPBE)"}, "reaction_energy_eV": {"rev-vdW-DF2": 0.43, "r²SCAN+rVV10": 0.4, "optB88-vdW": 0.51, "RPBE": 0.54, "range": "0.14 eV, 30% of their mean size (0.11 eV without RPBE)", "signs": "agree"}, "rates": {"about": "By transition-state theory, at kT/h over the highest in free energy of the top and the two sides, with no tunnelling, diffusion or count of equivalent paths. Where two fragments meet, a constant is per site, and is to be multiplied by both coverages. The adsorbate's atoms vibrate harmonically on a rigid slab, with imaginary modes and those under 50 cm⁻¹ raised to that, which understates the entropy of what is loosely bound.", "°C": [200, 300, 400], "forward": {"rev-vdW-DF2_zero_point_change_to_the_top_eV": -0.1, "rev-vdW-DF2_prefactor_over_the_top_at_300_°C_per_s": "5.5e+12", "log10_rate_constant_per_s": {"rev-vdW-DF2": [6.2, 7.3, 8.1], "r²SCAN+rVV10": [5.9, 7.1, 8.0], "optB88-vdW": [5.5, 6.8, 7.7], "RPBE": [4.7, 6.1, 7.1], "range": [1.5, 1.2, 1.0], "range_without_RPBE": [0.7, 0.5, 0.4]}}, "backward": {"rev-vdW-DF2_zero_point_change_to_the_top_eV": -0.09, "rev-vdW-DF2_prefactor_over_the_top_at_300_°C_per_s": "3.1e+12", "log10_rate_constant_per_s": {"rev-vdW-DF2": [10.4, 10.8, 11.0], "r²SCAN+rVV10": [9.8, 10.3, 10.6], "optB88-vdW": [10.6, 10.9, 11.1], "RPBE": [10.0, 10.4, 10.7], "range": [0.8, 0.6, 0.5], "range_without_RPBE": [0.8, 0.6, 0.5]}}}, "in_rev-vdW-DF2": {"apart": {"NH*": "N to 2 Ni and 1 Si", "O*": "O to 1 Ni and 1 Si", "N*": "N to 3 Ni and 1 Si", "OH*": "O to 1 Ni and 1 Si"}, "along_the_path": {"before": {"eV_against_the_top_on_the_structures_mesh": -0.67, "parting_N1–H2_Å": 1.03, "forming_H2–O3_Å": 2.36, "bonded": "N to 2 Ni and 1 Si; O to 1 Ni and 1 Si"}, "top": {"eV_against_the_top_on_the_structures_mesh": 0.0, "parting_N1–H2_Å": 1.48, "forming_H2–O3_Å": 1.11, "bonded": "N to 2 Ni and 1 Si; O to 1 Ni and 1 Si"}, "after": {"eV_against_the_top_on_the_structures_mesh": -0.01, "parting_N1–H2_Å": 1.76, "forming_H2–O3_Å": 1.02, "bonded": "N to 2 Ni and 1 Si; O to 1 Ni and 1 Si"}}, "at_the_top": {"bonds_to_the_slab_Å": {"N1–Si(s)": [1.7], "N1–Ni(s)": [1.82, 2.19], "O3–Si(s)": [1.72], "O3–Ni(s)": [1.98]}, "own_bonds_Å": {"H2–O3": 1.11}, "bader_charge_e": -2.26, "bader_charges_e": {"N1": -1.51, "H2": 0.57, "O3": -1.32}, "work_function_eV": {"clean": 4.95, "with_it": 5.2}, "d_band_centre_of_the_bonded_atoms_when_clean_eV": -1.52, "largest_move_of_a_slab_atom_Å": 0.25, "wavenumbers_cm-1": "377i 196 326 447 582 663 919 1209 1526", "structure_Å": "N1 0.00 0.00 0.53; H2 -1.14 0.81 1.01; O3 -1.95 1.57 0.94; Ni(s) -0.41 1.07 -1.34; Si(s) -0.10 -1.25 -0.62; Ni(s) 1.62 0.67 0.06; Si(s) -2.70 1.33 -0.59; Ni(s) -1.04 3.09 0.06"}}, "run_times": ["a search for a fragment's poses with the learned potential PET-MAD (74 atoms): 130 s on 16 vCPUs (AMD EPYC).", "a search for a step's saddles with the learned potential PET-MAD (75 atoms): 1,069 s on 16 vCPUs (AMD EPYC).", "rev-vdW-DF2 search for a saddle and its ends in our DFT code, with the learned potential PET-MAD choosing the steps (75 atoms): 473 s on 16 vCPUs (AMD EPYC).", "rev-vdW-DF2 relaxation of a slab in our DFT code (72 atoms): 23 s on 16 vCPUs (AMD EPYC).", "rev-vdW-DF2 single point on a slab in our DFT code, with a search for lower electronic states, 3 runs (72 to 75 atoms): 21 to 316 s each on 16 vCPUs (AMD EPYC).", "r²SCAN+rVV10 single point on a slab in our DFT code, with a search for lower electronic states, 2 runs (72 to 75 atoms): 89 to 123 s each on 16 vCPUs (AMD EPYC).", "optB88-vdW single point on a slab in our DFT code, with a search for lower electronic states, 2 runs (72 to 75 atoms): 32 to 42 s each on 16 vCPUs (AMD EPYC).", "RPBE single point on a slab in our DFT code, with a search for lower electronic states, 2 runs (72 to 75 atoms): 26 to 47 s each on 16 vCPUs (AMD EPYC).", "searches for saddles and their ends with a learned potential, and not DFT (75 atoms): 17 s on one shared H100.", "rev-vdW-DF2 force constants of an adsorbate by finite differences in our DFT code (75 atoms): 217 s on 16 vCPUs (AMD EPYC)."]}